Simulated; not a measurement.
{"formula": "Ba2TiOF6", "space_group": "Cc", "property": "dielectric response", "method": {"name": "r²SCAN perturbation theory, at 0 K", "program": "dft", "known_error": "In our tests against measurements, in r²SCAN, electronic permittivities under 5, in transition metals' compounds, were typically 10% off (4 crystals), and static ones under 20 were 4% off (85, mostly measured at room temperature)."}, "notes": ["The indices and the reflectance, at normal incidence, hold well below the gap and above the vibrations, and the polarisability is by Clausius and Mossotti's relation. A single permittivity is a mean over directions, and the single index and the reflectance follow from the mean electronic permittivity. The principal indices are listed lowest first, and the birefringence is their spread.", "Tensors have x along a and y in the plane of a and b, and a Born tensor is that of the atom at its site's listed position, with a row for each direction of the field. An element's sites are numbered in the structure's order.", "The listed frequencies are harmonic, at Γ and transverse, with each degenerate set given once. Stability away from Γ wasn't calculated.", "The static permittivity is for a cell that keeps its shape, so it leaves out any part from a piezoelectric strain.", "The remaining notes are on the crystal's structure and ground state.", "In a wide-gap oxide of Ti, V, Nb, Ta, Mo or W, the gap in r²SCAN is typically 0 to 15% below the measured edge of absorption, by our tests."], "structure": {"cell": {"a": 11.411, "b": 9.306, "c": 7.224, "beta": 126.73}, "sites": [["Ba", "4a", 0, 0.1203, 0], ["Ba", "4a", 0.2027, 0.3265, 0.655], ["Ti", "4a", 0.3767, 0.0063, 0.569], ["O", "4a", 0.3723, 0.0632, 0.7934], ["F", "4a", 0.0018, 0.1456, 0.3719], ["F", "4a", 0.0584, 0.4053, 0.1771], ["F", "4a", 0.1872, 0.0863, 0.8903], ["F", "4a", 0.2814, 0.1823, 0.3906], ["F", "4a", 0.3165, 0.4585, 0.0477], ["F", "4a", 0.4769, 0.1687, 0.209]], "relaxed_in": "r²SCAN", "starting_structure": "a measured one from the Crystallography Open Database"}, "values": {"static_permittivity": 11.9, "electronic_permittivity": 2.74, "ionic_permittivity": 9.2, "refractive_index": 1.66, "principal_refractive_indices": [1.602, 1.608, 1.753], "birefringence": 0.151, "reflectance_below_the_gap": 0.061, "electronic_polarisability_Å3_per_formula_unit": 13.5, "static_permittivity_tensor": [[12.5, 0, -0.4], [0, 10.6, 0], [-0.4, 0, 12.7]], "electronic_permittivity_tensor": [[2.75, 0, -0.24], [0, 2.59, 0], [-0.24, 0, 2.88]], "born_charges_e": [{"site": "Ba1", "mean": 2.72, "tensor": [[2.63, -0.24, -0.19], [-0.16, 2.78, 0.07], [-0.17, 0.11, 2.74]]}, {"site": "Ba2", "mean": 2.68, "tensor": [[2.69, -0.08, 0.21], [-0.09, 2.71, 0.13], [0.17, 0.16, 2.65]]}, {"site": "Ti", "mean": 4.72, "tensor": [[4.83, -0.73, -1.28], [-0.07, 3.83, 0.04], [-1.29, 0.83, 5.48]]}, {"site": "O", "mean": -2.38, "tensor": [[-2.45, 0.24, 1.85], [0.17, -1.25, -0.1], [1.83, -0.16, -3.43]]}, {"site": "F1", "mean": -1.33, "tensor": [[-1.26, -0.16, -0.08], [-0.14, -1.42, -0.07], [-0.11, -0.05, -1.32]]}, {"site": "F2", "mean": -1.24, "tensor": [[-1.52, 0.32, -0.25], [0.32, -1.16, 0.16], [-0.19, 0.18, -1.04]]}, {"site": "F3", "mean": -1.3, "tensor": [[-1.6, 0.27, -0.24], [0.34, -1.05, 0.26], [-0.27, 0.34, -1.24]]}, {"site": "F4", "mean": -1.28, "tensor": [[-1.04, 0.1, -0.11], [0.07, -1.53, 0.3], [-0.14, 0.3, -1.26]]}, {"site": "F5", "mean": -1.33, "tensor": [[-1.2, 0.06, 0.1], [0.09, -1.23, -0.19], [0.12, -0.16, -1.55]]}, {"site": "F6", "mean": -1.27, "tensor": [[-1.08, -0.35, 0], [-0.27, -1.69, -0.57], [0.04, -0.45, -1.03]]}], "infrared_active_frequencies_cm-1": [66, 70, 81, 82, 91, 94, 96, 100, 105, 111, 113, 120, 130, 136, 138, 139, 147, 148, 153, 163, 165, 167, 187, 187, 201, 201, 205, 208, 214, 214, 221, 228, 229, 231, 245, 251, 272, 279, 289, 298, 323, 324, 337, 344, 372, 383, 394, 401, 433, 483, 505, 510, 514, 539, 546, 660, 910], "permittivity_that_each_adds": [0.08, 0.39, 0.95, 0.0, 0.01, 0.08, 0.23, 0.02, 0.18, 1.28, 0.77, 0.0, 0.04, 0.12, 0.19, 0.2, 0.37, 0.03, 0.01, 0.31, 0.02, 0.13, 0.01, 0.44, 0.57, 0.0, 0.2, 0.06, 0.08, 0.02, 0.3, 0.12, 0.0, 0.04, 0.17, 0.03, 0.02, 0.52, 0.06, 0.0, 0.07, 0.0, 0.0, 0.02, 0.0, 0.03, 0.02, 0.0, 0.04, 0.16, 0.14, 0.04, 0.1, 0.07, 0.04, 0.41, 0.0], "other_optical_frequencies_cm-1": [], "highest_polar_longitudinal_frequency_cm-1": 912}, "ground_state": {"method": "r²SCAN", "program": "dft", "energy_above_hull_meV_per_atom": 7, "magnetic_order": "none"}, "notes_on_the_results": {"notes": ["Of the 9.20 that the ions add to the mean permittivity, 1.28 comes from the vibration at 111 cm⁻¹ (kinetic energy 48% F, 35% Ba and 10% Ti), 0.95 from that at 81 cm⁻¹ (43% F, 36% Ba and 14% Ti) and 0.77 from that at 113 cm⁻¹ (34% Ba, 31% F, 21% Ti and 14% O). The lowest vibration that adds 0.1 or more is at 70 cm⁻¹ (93% Ba), and adds 0.39. The polar vibrations' mean frequency, weighted by what each adds and taken over inverse squares, is 127 cm⁻¹.", "The lowest optical vibration's kinetic energy is 80% Ba and 15% F, and the highest one's 82% O and 16% Ti."]}, "run_times": {"this_property": ["r²SCAN DFPT Γ-point phonons, permittivity and Born charges with their ground state (20 atoms, 32 k-points, further k-points of its own for the field's response): 53 s on 16 vCPUs (AMD EPYC)."]}}